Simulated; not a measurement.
{"formula": "KBiP2S6", "space_group": "P2_1", "property": "electronic permittivity and Born charges", "method": {"name": "HSE06 perturbation theory, with the ions held, on the structure from r²SCAN", "program": "dft", "known_error": "In our tests of HSE06 on 19 crystals without moments, the electronic permittivity was typically 2% from the measured one, and at worst 35% too low."}, "notes": ["The indices and the reflectance, at normal incidence, hold well below the gap and above the vibrations, and the polarisability is by Clausius and Mossotti's relation. A single permittivity is a mean over directions, and the single index and the reflectance follow from the mean electronic permittivity. The principal indices are listed lowest first, and the birefringence is their spread.", "Tensors have x along a and y in the plane of a and b, and a Born tensor is that of the atom at its site's listed position, with a row for each direction of the field. An element's sites are numbered in the structure's order.", "The structure's stability wasn't tested in HSE06.", "The values leave out spin–orbit coupling.", "The remaining notes are on the crystal's structure and ground state.", "Without spin–orbit coupling, the gap in r²SCAN of a compound of Pb, Bi or Po can be far wider than the real one, as it is in PbTe and Bi₂Te₃.", "With spin–orbit coupling a gap in r²SCAN is usually too narrow, so it needn't be nearer the real one than the gap without."], "structure": {"cell": {"a": 6.689, "b": 7.558, "c": 9.932, "beta": 92.1}, "sites": [["K", "2a", 0.1976, 0, 0.0026], ["Bi", "2a", 0.2929, 0.7396, 0.4847], ["P", "2a", 0.1873, 0.2886, 0.328], ["P", "2a", 0.2982, 0.511, 0.201], ["S", "2a", 0.0738, 0.7029, 0.7523], ["S", "2a", 0.0905, 0.702, 0.2289], ["S", "2a", 0.155, 0.4019, 0.5153], ["S", "2a", 0.3272, 0.4268, 0.0154], ["S", "2a", 0.4071, 0.0998, 0.3288], ["S", "2a", 0.4489, 0.0887, 0.6903]], "relaxed_in": "r²SCAN", "starting_structure": "a measured one from the Crystallography Open Database"}, "values": {"electronic_permittivity": 5.24, "refractive_index": 2.29, "principal_refractive_indices": [2.2, 2.303, 2.358], "birefringence": 0.157, "reflectance_below_the_gap": 0.153, "electronic_polarisability_Å3_per_formula_unit": 35.1, "electronic_permittivity_tensor": [[5.29, 0, 0.09], [0, 5.56, 0], [0.09, 0, 4.86]], "born_charges_e": [{"site": "K", "mean": 1.41, "tensor": [[1.26, -0.04, 0.11], [0.06, 1.17, 0.02], [0.02, 0.2, 1.8]]}, {"site": "Bi", "mean": 4.37, "tensor": [[4.6, 0.17, 0.16], [-0.24, 4.94, 0.78], [0.04, 0.4, 3.57]]}, {"site": "P1", "mean": 1.91, "tensor": [[2.97, -0.72, 0.56], [-0.8, 2.25, 1.28], [0.38, -0.4, 0.52]]}, {"site": "P2", "mean": 1.97, "tensor": [[0.9, 0.03, -0.01], [-0.12, 1.69, 0.22], [-0.06, 0.97, 3.31]]}, {"site": "S1", "mean": -1.59, "tensor": [[-2.48, 0.24, 0.15], [0.63, -1.1, -0.06], [0.18, -0.12, -1.19]]}, {"site": "S2", "mean": -1.53, "tensor": [[-1.16, 0.19, -0.63], [0.53, -1.67, -0.16], [-0.37, -0.25, -1.75]]}, {"site": "S3", "mean": -1.69, "tensor": [[-1.6, -0.76, 0], [-0.83, -2.48, -0.51], [0.14, 0, -0.98]]}, {"site": "S4", "mean": -1.39, "tensor": [[-0.7, -0.03, 0.2], [-0.02, -0.9, -0.33], [0.33, -0.6, -2.57]]}, {"site": "S5", "mean": -1.9, "tensor": [[-2.17, 0.35, -0.74], [0.67, -2.48, 0.31], [-0.67, 0.16, -1.05]]}, {"site": "S6", "mean": -1.56, "tensor": [[-1.6, -0.41, 0.18], [-0.24, -1.42, 0.34], [-0.01, 0.35, -1.66]]}]}, "ground_state": {"method": "r²SCAN", "program": "dft", "energy_above_hull_meV_per_atom": 0, "magnetic_order": "none"}, "run_times": {"this_property": ["HSE06 single point (20 atoms, 12 k-points): 24 s on 16 vCPUs (AMD EPYC).", "HSE06 DFPT permittivity and Born charges with their ground state (20 atoms, 12 k-points, further k-points of its own for the field's response): 80 s on 32 vCPUs (AMD EPYC).", "Together these used 49 vCPU-minutes."]}}